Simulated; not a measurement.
{"formula": "Ag6ZnF8", "space_group": "R-3", "property": "lattice thermal conductivity", "of": {"temperature_K": 300}, "method": {"name": "the phonons' Boltzmann equation with three-phonon, four-phonon and isotope scattering, and wave-like tunnelling between branches, on forces from r²SCAN", "program": "The DFT code, phono3py 4.13 and FourPhonon 1.3, with our own scripts for the force constants", "known_error": "In our tests near 300 K, some in PBEsol, crystals that were too anharmonic for this method or had imaginary modes came out at 0.3 to 4 times the measured value."}, "notes": ["The crystal is taken as perfectly ordered, and any mixing of its elements on one kind of site, as in a solid solution, would usually lower the conductivity, and greatly if their masses differ widely.", "An element's sites are numbered in the order in which the structure lists them.", "Wavevectors q are in the reciprocal axes of the conventional cell.", "The remaining notes are on the crystal's structure and ground state.", "r²SCAN puts Cu's and Ag's filled d levels too high, so such a compound's gap is typically 1 to 2 eV too narrow, and can close."], "caution": "Some of these results are doubtful; see the notes after them.", "values": {"conductivity_W_per_m_K": null}, "structure": {"cell": {"a": 7.089, "c": 14.156}, "sites": [["Ag", "18f", 0.0051, 0.4203, 0.0924], ["Zn", "3a", 0, 0, 0], ["F", "6c", 0, 0, 0.3476], ["F", "18f", 0.027, 0.2453, 0.9175]], "relaxed_in": "r²SCAN", "starting_structure": "a calculated one from the Alexandria database"}, "ground_state": {"method": "r²SCAN", "program": "dft", "energy_above_hull_meV_per_atom": 16, "magnetic_order": "none"}, "notes_on_the_results": {"notes": ["The conductivity isn't settled, since in displacements as large as thermal motion's at 300 K the cubic forces are 31.6% of the harmonic ones, and we trust force constants of the lattice at rest only up to 30%. The fitted force constants give no imaginary phonon.", "Its phonons' widths are on average 16.6% of their frequencies, counting none as over 100%, where we trust this perturbation theory only up to 8%. The solution itself came to 0.74 W/(m K), as a mean over directions. That and the figures below may be far off, and count as no values. In our tests, crystals that were too anharmonic mostly came out at 0.4 to 0.9 times their measured conductivities, but CuI at 4 times. The force constants were fitted to the forces in 92 randomly displaced supercells, with Born charges found by perturbation theory with r²SCAN.", "By direction, the solution came to 0.73 W/(m K) in the plane of a and b, and 0.76 along c.", "The heat capacity is 2.83 MJ/(m³ K). In displacements as large as classical thermal motion's, the cubic forces are 32% of the harmonic ones. The strongest bonds set that figure, which says little of a loosely held atom. Over all the modes, most of which carry little heat, the phonons' widths are on average 16.6% of their frequencies. Four-phonon collisions make 26% of the scattering of those that carry the heat.", "Half of the heat is carried by phonons below 33 cm⁻¹, and nine tenths below 198, in a spectrum that reaches 424 and whose widest gap runs from 390 to 421. Half is carried by free paths of over 2.1 nm, in modes that hold 1.2% of the heat capacity. Half is carried by phonons that are faster than 1.3 km/s, and half by those that live longer than 1.3 ps. These medians follow whichever modes still carry the heat, so more scattering can raise them.", "By frequency, in steps of 50 cm⁻¹ from zero, the shares of the heat are 61, 16, 8, 5, 4 and 4%, with 2% above 300. By branch, counted from the lowest at each wavevector, the first 6 carry 22, 23, 14, 1, 1 and 1%, and the other 39 together 38%.", "These are the 8 modes with the largest shares of the heat on this mesh of 441 wavevectors, each with its number of equivalent wavevectors, its frequency, speed and lifetime, and their joint share: branch 3 at q = (1/7, 0, 0), ×6, 28 cm⁻¹, 3.3 km/s, 3.3 ps, 6.7%; branch 1 at q = (1/7, 0, 0), ×6, 10 cm⁻¹, 1.7 km/s, 10 ps, 5.5%; branch 2 at q = (1/7, 0, 0), ×6, 13 cm⁻¹, 1.9 km/s, 7.2 ps, 4.8%; branch 3 at q = (0, 0, 1/3), ×2, 30 cm⁻¹, 3.5 km/s, 4.0 ps, 3.5%; branch 2 at q = (0, 1/7, 1/3), ×6, 17 cm⁻¹, 1.6 km/s, 6.7 ps, 2.8%; branch 1 at q = (1/7, 0, 1/3), ×6, 16 cm⁻¹, 1.5 km/s, 6.9 ps, 2.7%; branch 2 at q = (1/7, 0, 1/3), ×6, 19 cm⁻¹, 1.7 km/s, 4.8 ps, 2.4%; branch 2 at q = (1/7, 1/7, 0), ×6, 23 cm⁻¹, 1.8 km/s, 3.5 ps, 1.6%. The modes nearest Γ also stand for the longer waves that the mesh misses, so their shares, and those of the lowest frequencies, depend on the mesh. The four-phonon rates are sampled at random, so the lifetime and share of a mode that is scattered mostly that way can be far off.", "It would be 13% higher without four-phonon scattering, the same with one isotope of each element, and the same by relaxation times, which treat every collision as resisting the flow. Tunnelling between modes gives 65% of it, or 0.48 W/(m K), which is left out of the shares of the heat above. Our own correction for the longest sound waves, which phono3py's mesh samples poorly, gives 5% of the conductivity. In grains of 100 nm, whose walls scatter every phonon, it is 0.73 W/(m K), or 99% as much. That includes 0.48 W/(m K) of tunnelling, which was calculated again with the walls' scattering added to the modes' widths. Of the heat in those grains, tunnelling aside, half is carried below 34 cm⁻¹ and nine tenths below 201, and the lowest three branches carry 57%. With tunnelling, the conductivity within such a grain is 0.72 W/(m K) along a, 0.72 along b and 0.75 along c. Tunnelling isn't calculated again for the mean values without four-phonon scattering and with one isotope of each element, but is held at 0.48 W/(m K).", "By the fitted force constants, the lowest optical mode at Γ is 45 cm⁻¹, moving the atoms mostly perpendicular to c, with 88% of its kinetic energy on Ag and 12% on F (11% on F1); and the lowest mode of the waves that double the cell, at q = (1/2, 0, 1/2), is 34 cm⁻¹, with 85% of its kinetic energy on Ag and 12% on F. Under 40 cm⁻¹ the fit can be off by tens of cm⁻¹, and can hide a weak instability. A mode can be low because its atoms are heavy, so these shares needn't show which atom is held most loosely.", "At 300 K its phonons are strongly damped. Heat then also shifts their frequencies, which is left out, and can change the value by a third or more.", "A separate calculation of its harmonic spectrum, by frozen waves, found no imaginary mode at its own wavevectors."]}, "run_times": {"this_property": ["Drawing of randomly displaced supercells: 2 s on 4 vCPUs (Intel Xeon).", "r²SCAN single point, 94 runs: from 8 s (45 atoms, 12 k-points) to 39 s (75 atoms, 16 k-points) on 16 vCPUs, summing to 27 min.", "r²SCAN single point, 2 runs (45 atoms, 9 k-points): 18 to 21 s each on 4 vCPUs (AMD EPYC).", "r²SCAN DFPT permittivity and Born charges with their ground state (15 atoms, 5×5×5 k-mesh, further k-points of its own for the field's response): 63 s on 16 vCPUs (AMD EPYC).", "phono3py and FourPhonon, phonon Boltzmann transport with three-phonon scattering and randomly sampled four-phonon processes, after a fit of force constants to given forces (15 atoms, 441 three-phonon q-points): 4.2 min on 16 vCPUs (Intel Xeon).", "Together these used 8.8 vCPU-hours."]}}